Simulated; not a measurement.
{"formula": "LaCl3", "space_group": "P6_3/m", "property": "phonon spectrum", "method": {"name": "harmonic phonons by finite displacements in r²SCAN+rVV10", "program": "The DFT code for the forces and phonopy 4.13 for the interpolation, with our own scripts for the force constants and sums", "known_error": "In our tests of r²SCAN on insulators without moments, the highest optical frequency at Γ, without any longitudinal shift, was typically 1.3% from the measured one (91 crystals) and the entropy at 298 K 1.2% (62), with nine in ten within about 6 and 4%, but one soft polar mode was 30% too low."}, "notes": ["The force constants are from frozen waves at 6 distinct wavevectors, on a superlattice that is at least 14 Å across.", "The LO–TO splitting is from Born charges and ε∞ found by perturbation theory with r²SCAN.", "The sums over the modes are given whether or not the crystal survives to each temperature, and leave out anharmonicity and thermal expansion.", "An instability between the calculated wavevectors could be missed, as could a weak one to a uniform strain.", "The Debye temperature is that of a Debye spectrum with the same mean frequency, and can lie far from the usual one, which rests on the sound waves.", "The dispersion's lines are in the reciprocal axes of the conventional cell, and run from Γ up to the wave that doubles the primitive cell. A point with * is interpolated, which is least sure for the lowest branches, and can make a real mode imaginary. At ζ = 0 the longitudinal modes have their shift for that direction.", "The remaining notes are on the crystal's structure and ground state.", "The gap of a halide in r²SCAN+rVV10 is typically 25 to 35% too narrow, by our tests."], "caution": "The crystal's structure or ground state is in some doubt; see the notes after the results.", "structure": {"cell": {"a": 7.461, "c": 4.37}, "sites": [["La", "2c", "1/3", "2/3", 0.25], ["Cl", "6h", 0.3861, 0.0859, 0.25]], "relaxed_in": "r²SCAN+rVV10", "starting_structure": "a calculated one from the Materials Project"}, "values": {"has_imaginary_modes": false, "highest_frequency_cm-1": 258, "optical_frequencies_at_gamma_cm-1": [84, 105, 105, 124, 153, 165, 165, 165, 165, 174, 174, 177, 182, 182, 195, 195, 207, 213, 213, 214, 258], "frequencies_at_zone_boundary_cm-1": {"M": [33, 55, 72, 82, 84, 93, 136, 141, 148, 151, 158, 160, 166, 182, 191, 193, 201, 204, 206, 211, 212, 221, 249, 257], "L": [72, 72, 82, 82, 116, 116, 128, 128, 135, 135, 154, 154, 181, 181, 186, 186, 190, 190, 210, 210, 218, 218, 244, 244], "A": [83, 83, 83, 83, 118, 118, 135, 135, 135, 135, 162, 162, 162, 162, 177, 177, 185, 185, 222, 222, 222, 222, 241, 241]}, "dispersion_cm-1": {"(ζ, 0, 0)": {"ζ = 0": [0, 0, 0, 84, 105, 105, 124, 153, 165, 165, 165, 174, 174, 177, 182, 182, 191, 195, 207, 213, 213, 214, 252, 258], "ζ = 1/8*": [12, 17, 25, 83, 102, 104, 126, 153, 162, 162, 163, 171, 172, 177, 184, 185, 192, 197, 207, 213, 214, 215, 251, 258], "ζ = 1/4*": [23, 34, 48, 80, 97, 100, 129, 151, 156, 157, 160, 164, 169, 180, 187, 191, 193, 201, 207, 211, 215, 218, 250, 258], "ζ = 3/8*": [30, 48, 68, 76, 94, 94, 133, 147, 149, 153, 159, 161, 167, 182, 190, 193, 197, 205, 207, 208, 215, 220, 249, 258], "ζ = 1/2": [33, 55, 72, 82, 84, 93, 136, 141, 148, 151, 158, 160, 166, 182, 191, 193, 201, 204, 206, 211, 212, 221, 249, 257]}, "(ζ, ζ, 0)": {"ζ = 0": [0, 0, 0, 84, 105, 105, 124, 153, 165, 165, 165, 174, 174, 177, 182, 182, 191, 195, 207, 213, 213, 214, 252, 258], "ζ = 1/6*": [30, 39, 51, 79, 97, 98, 130, 150, 155, 157, 158, 162, 165, 182, 189, 192, 195, 200, 207, 210, 214, 222, 249, 258], "ζ = 1/4*": [47, 54, 65, 73, 86, 98, 135, 148, 148, 154, 155, 156, 161, 186, 194, 194, 197, 205, 206, 207, 215, 229, 247, 254], "ζ = 1/3*": [58, 65, 65, 71, 71, 101, 142, 142, 147, 150, 154, 154, 161, 190, 190, 196, 201, 201, 207, 207, 216, 233, 249, 249], "ζ = 1/2": [33, 55, 72, 82, 84, 93, 136, 141, 148, 151, 158, 160, 166, 182, 191, 193, 201, 204, 206, 211, 212, 221, 249, 257]}, "(0, 0, ζ)": {"ζ = 0": [0, 0, 0, 84, 105, 105, 124, 165, 165, 165, 165, 174, 174, 177, 182, 182, 195, 195, 207, 213, 213, 214, 255, 258], "ζ = 1/8*": [26, 26, 42, 90, 104, 104, 130, 157, 157, 159, 159, 176, 176, 177, 177, 177, 203, 203, 204, 210, 214, 214, 253, 257], "ζ = 1/4": [49, 49, 79, 101, 101, 102, 145, 145, 147, 149, 149, 167, 167, 175, 175, 177, 197, 200, 213, 213, 218, 218, 249, 252], "ζ = 3/8*": [68, 68, 94, 94, 107, 114, 136, 136, 140, 140, 161, 161, 166, 168, 168, 179, 189, 190, 219, 219, 221, 221, 243, 245], "ζ = 1/2": [83, 83, 83, 83, 118, 118, 135, 135, 135, 135, 162, 162, 162, 162, 177, 177, 185, 185, 222, 222, 222, 222, 241, 241]}}, "density_of_states": {"bin_width_cm-1": 20, "percent_of_modes": [0, 1, 3, 7, 8, 5, 9, 12, 13, 15, 12, 6, 8]}, "mean_frequency_cm-1": 159, "mean_frequency_by_element_cm-1": {"La": 112, "Cl": 175}, "debye_temperature_of_the_mean_frequency_K": 306, "widest_gap_cm-1": 8, "branch_groups": [{"branches": 22, "range_cm-1": [0, 233], "kinetic_energy_percent": {"Cl": 74, "La": 26}}, {"branches": 2, "range_cm-1": [241, 258], "kinetic_energy_percent": {"Cl": 90, "La": 10}}], "zero_point_energy_meV_per_atom": 29.6, "vibrational_free_energy_meV_per_atom": {"50 K": 29, "100 K": 25, "200 K": 6, "298 K": -25, "600 K": -161, "1000 K": -402}, "vibrational_entropy_J_per_K_mol_atoms": {"50 K": 3.4, "100 K": 11.5, "200 K": 25.1, "298 K": 34.3, "600 K": 51.2, "1000 K": 63.9}, "isochoric_heat_capacity_J_per_K_mol_atoms": {"50 K": 7.1, "100 K": 16.3, "200 K": 22.2, "298 K": 23.6, "600 K": 24.6, "1000 K": 24.8}, "isochoric_specific_heat_at_298_K_J_per_g_K": 0.385, "mean_on_site_force_constant_N_per_m": {"La": 126, "Cl": 69}, "rms_displacement_along_one_axis_at_298_K_Å": {"La": 0.096, "Cl": 0.11}, "rms_displacement_along_one_axis_at_0_K_Å": {"La": 0.037, "Cl": 0.056}, "rms_displacement_by_axis_at_298_K_Å": {"La": {"c": 0.087, "perpendicular to c": 0.101}, "Cl": {"c": 0.108, "perpendicular to c": 0.111}}}, "measured": ["The measured standard entropy is 34.39 J/(K·mol of atoms), at 298.15 K (quoted by Pan and Zhu, arXiv:2405.03515, 2024).", "The measured highest Raman-active phonon that isn't an LO mode is 217 cm⁻¹, by Raman scattering (quoted by Pistawala et al., arXiv:2207.00629, 2022).", "A measured entropy includes any share of the spins and of the conduction electrons, and what expansion adds, which a value at a fixed volume leaves out.", "A measured frequency includes anharmonicity, which a harmonic one leaves out, and a mode that the measurement doesn't see can lie higher.", "Measured: Debye temperature 239 K (calorimetric, relaxation calorimetry).", "Measured: Debye temperature 118.7 K (calorimetric, from low-temperature heat capacity).", "Measured: heat capacity 98.13 J/(mol K) (298 K).", "Measured: heat capacity 23.43 cal/(mol K) (298.15 K, adiabatic calorimetry).", "Measured: heat capacity 24.51 J/(K·mol of atoms) (298.15 K, adiabatic calorimetry).", "Measured: highest zone-centre phonon 217 cm⁻¹ (Raman scattering).", "Measured: standard entropy 32.88 cal/(mol K) (298.15 K, cryogenic heat-capacity calorimetry).", "Measured: standard entropy 137.6 J/(mol K) (298.15 K, calorimetric value).", "Measured: standard entropy 137.6 J/(mol K) (hexagonal)."], "ground_state": {"method": "r²SCAN+rVV10", "program": "dft", "energy_above_hull_meV_per_atom": 0, "magnetic_order": "none"}, "notes_on_the_results": {"notes": ["The optical frequencies at Γ are without the shift of the longitudinal modes, which takes none above the highest.", "The zone's boundary is listed only where a wave doubles the cell. The softest mode there has 61% of its kinetic energy on La and 39% on Cl, and moves the atoms mostly perpendicular to c.", "The remaining notes are on the crystal's structure and ground state.", "Learned potentials relaxed some other structures of this formula and put them higher, and DFT didn't calculate them, so one may still be lower."]}, "run_times": {"this_property": ["r²SCAN+rVV10 single point, 7 runs (8 atoms, 96 k-points): 16 to 31 s each on 4 vCPUs (AMD EPYC), summing to 2.7 min.", "r²SCAN+rVV10 single point, 24 runs: from 12 s (16 atoms, 48 k-points) to 33 s (32 atoms, 24 k-points) on 16 vCPUs, summing to 8.2 min.", "r²SCAN DFPT permittivity and Born charges with their ground state (8 atoms, 54 k-points, further k-points of its own for the field's response): 23 s on 4 vCPUs (AMD EPYC).", "phonopy, phonon spectrum and thermal properties from given force constants (8 atoms): 1 s on 4 vCPUs (AMD EPYC).", "phonopy, phonon density of states from given force constants (8 atoms): 1 s on 4 vCPUs (AMD EPYC).", "phonopy, phonon dispersion from given force constants (8 atoms): 2 s on 4 vCPUs (AMD EPYC).", "Together these used 2.4 vCPU-hours."]}}